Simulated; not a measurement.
{"formula": "Ti2Ni4Ga3", "space_group": "C2/m", "property": "electric field gradients and quadrupole couplings", "method": {"name": "r²SCAN", "program": "our DFT code", "known_error": "In our tests on 74 crystals, 83 quadrupole couplings of various elements lay typically 10% from the measured ones, and within 25% four times in five, though small ones can be far off."}, "notes": ["The gradients are for atoms at rest. Vzz is the tensor's principal value of largest size. A coupling is the size of eQVzz/h, for the isotope's tabulated quadrupole moment Q (Stone, IAEA, INDC(NDS)-0833, 2021). A site's number counts its element's sites in the structure's order."], "caution": "Some of these results are doubtful; see the notes after them.", "values": {"sites": {"Ti": {"Vzz_1e21_V_per_m2": 2.71, "asymmetry": 0.25, "isotope": "49Ti", "quadrupole_coupling_size_MHz": 16.2, "highest_NQR_line_MHz": 3.45}, "Ni1": {"Vzz_1e21_V_per_m2": -2.08, "asymmetry": 0.61, "isotope": "61Ni", "quadrupole_coupling_size_MHz": 8.13, "highest_NQR_line_MHz": 4.31}, "Ni2": {"Vzz_1e21_V_per_m2": 3.01, "asymmetry": 0.07, "isotope": "61Ni", "quadrupole_coupling_size_MHz": 11.8, "highest_NQR_line_MHz": 5.91}, "Ga1": {"Vzz_1e21_V_per_m2": -1.93, "asymmetry": 0.9, "Vzz_axis": "towards a neighbouring Ni", "isotope": "69Ga", "quadrupole_coupling_size_MHz": 7.98, "highest_NQR_line_MHz": 4.5}, "Ga2": {"Vzz_1e21_V_per_m2": -3.41, "asymmetry": 0.4, "Vzz_axis": "towards a neighbouring Ni", "isotope": "69Ga", "quadrupole_coupling_size_MHz": 14.1, "highest_NQR_line_MHz": 7.24}}}, "structure": {"cell": {"a": 7.275, "b": 4.185, "c": 7.791, "beta": 98.76}, "sites": [["Ti", "4i", 0.3683, 0, 0.2238], ["Ni", "4i", 0.0477, 0, 0.3299], ["Ni", "4i", 0.3121, 0, 0.9099], ["Ga", "2a", 0, 0, 0], ["Ga", "4i", 0.2713, 0, 0.5961]], "relaxed_in": "r²SCAN", "starting_structure": "a calculated one from the Alexandria database"}, "ground_state": {"method": "r²SCAN", "program": "our DFT code", "energy_above_hull_meV_per_atom": 72, "magnetic_order": "none"}, "notes_on_the_results": {"notes": ["By Löwdin's projections, Ga1's p orbital along the axis of Vzz holds 0.98 electrons, and the two across it 0.95 each on average; Ga2's p orbital along the axis of Vzz holds 0.95 electrons, and the two across it 0.87 each on average. These counts move charge from anions to cations, so they compare only between sites with like neighbours, and to about 0.03 electron. In our tests an imbalance of under 0.2 electron followed the gradient poorly.", "The gradient at Ni1 and Ni2 is less sure than the known error says. In our repeats of gradients over 0.3 × 10²¹ V/m² that passed our other checks, our DFT code's and VASP's sizes differed by over a quarter at 17 of 48 sites of Ni and 12 of 44 of Ir, against 4% of all others.", "At Ti, Ni1 and Ni2, a coarser mesh of k-points may change the gradient by up to a quarter, or by 0.04 × 10²¹ V/m² where it is small.", "Where the asymmetry is near 1, Vzz's sign and axis say little."]}, "run_times": {"this_property": ["Our DFT code, r²SCAN single point with electric field gradients, 2 runs (9 atoms): 31 s (3,388 k-points) and 35 s (1,575 k-points) on 16 vCPUs.", "Our DFT code, r²SCAN single point (9 atoms, 784 k-points): 13 s on 16 vCPUs (AMD EPYC).", "Together these used 21 vCPU-minutes."]}}